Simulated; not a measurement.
{"formula": "Tl2CrO4", "space_group": "C2/m", "property": "large polarons", "method": {"name": "r²SCAN, by Fröhlich's model and Feynman's solution of it, from the band masses, the Born charges and the vibrations at Γ", "program": "dft", "known_error": "In our tests on six simple semiconductors and halides, the electrons' coupling lay within 20% of the value that follows from measurements in five (listed by Devreese, arXiv:cond-mat/0004497) and was half of it in CuCl (whose measured phonon we took from memory), and holes, edges of d or f bands and compounds of Pb, Bi or Po weren't tested."}, "notes": ["Spin–orbit coupling is left out. Where an edge is made of the levels of Tl, other than s levels, it can change that carrier's mass severalfold, and the other values change with the mass.", "Masses are in electron masses, at the polar phonons' energy from each band edge, and α is the Fröhlich coupling. The model leaves out short-range forces, which can trap a carrier whatever its α.", "Here k is in the reciprocal vectors of the cell that is given.", "The remaining notes are on the crystal's structure and ground state.", "The gap in r²SCAN is typically 20 to 30% too narrow, by our tests."], "caution": "Some of these results are doubtful; see the notes after them.", "values": {"electron_frohlich_coupling": 7.7, "electron_polaron_binding_meV": null, "electron_polaron_mass_m_e": null, "hole_frohlich_coupling": 6.36, "hole_polaron_binding_meV": null, "hole_polaron_mass_m_e": null, "mean_longitudinal_polar_phonon_meV": 22}, "structure": {"cell": {"a": 12.757, "b": 5.795, "c": 14.706, "beta": 113.42}, "sites": [["Tl", "4i", 0.0058, 0, 0.1331], ["Tl", "4i", 0.1225, 0, 0.6323], ["Tl", "4i", 0.3174, 0, 0.8875], ["Tl", "4i", 0.4228, 0, 0.6133], ["Cr", "4i", 0.2235, 0, 0.3615], ["Cr", "4i", 0.3604, 0, 0.1419], ["O", "4i", 0.1723, 0, 0.4475], ["O", "4i", 0.2264, 0, 0.0641], ["O", "4i", 0.3637, 0, 0.4136], ["O", "4i", 0.4432, 0, 0.0796], ["O", "8j", 0.1106, 0.2647, 0.7889], ["O", "8j", 0.1782, 0.2328, 0.2915]], "relaxed_in": "r²SCAN", "starting_structure": "a measured one from the Crystallography Open Database"}, "ground_state": {"method": "r²SCAN", "program": "dft", "energy_above_hull_meV_per_atom": 0, "magnetic_order": "none"}, "notes_on_the_results": {"notes": ["ε∞ is 4.58 and ε₀ is 19.1, and 1/ε∞ − 1/ε₀, as a mean over directions, is 0.166. The longitudinal polar modes that screen most lie between 15 and 114 meV. One mean stands for them only roughly.", "Electrons, at Γ: the conductivity mass is 1.9, and α uses ⟨√m⟩² = 3.0. Summed over the polar modes, α is 7.70, and with a mean phonon of 22 meV the length √(ħ/2mω) is 7.6 Å. The polaron is bound by 203 meV, and its mass is 570. With the band's anisotropy, the coupling is taken to add to the polaron's mass as α = 12.09 would in a round band. By direction and band, the masses run from about 0.82 to 47 or more, so one mass stands for them only roughly. The polaron's binding and mass count as no value, since so strongly coupled a carrier may well trap itself and hop, which a large polaron's model doesn't describe. Another valley at a point near k = (1, 0.33, 0), 0.09 eV further from the gap, is left out.", "Holes, at Γ: the conductivity mass is 1.9, and α uses ⟨√m⟩² = 2.1. Summed over the polar modes, α is 6.36, and with a mean phonon of 22 meV the length √(ħ/2mω) is 9.0 Å. The polaron is bound by 161 meV, and its mass is 34. With the band's anisotropy, the coupling is taken to add to the polaron's mass as α = 7.27 would in a round band. By direction and band, the masses run from about 1.1 to 4.7 or more, so one mass stands for them only roughly. The polaron's binding and mass count as no value, since so strongly coupled a carrier may well trap itself and hop, which a large polaron's model doesn't describe.", "The lowest vibration at Γ, at 12 cm⁻¹, is too near zero to tell whether the crystal would distort."]}, "run_times": {"this_property": ["r²SCAN DFPT Γ-point phonons, permittivity and Born charges with their ground state (28 atoms, 36 k-points, further k-points of its own for the field's response): 3.1 min on 16 vCPUs (Intel Xeon).", "r²SCAN single point with band energies, 5 runs (28 atoms, 25 k-points): from 7 s (bands at 8 k-points) to 31 s (bands at 15 k-points) on 16 vCPUs, summing to 74 s.", "Together these used 70 vCPU-minutes."]}}